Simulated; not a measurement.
{"formula": "V4Sn2CN", "space_group": "P-3m1", "property": "electric field gradients and quadrupole couplings", "method": {"name": "r²SCAN", "program": "dft", "known_error": "In our tests on 74 crystals, none a known magnet or with a U, 83 quadrupole couplings lay typically 10% from the measured ones, but small ones can be far off, and in four salts with nearly degenerate d orbitals Fe's Mössbauer splittings were mostly 1.6 to 3 times too large."}, "notes": ["The gradients are for atoms at rest. Vzz is the tensor's principal value of largest size. A coupling is the size of eQVzz/h, for the isotope's tabulated quadrupole moment Q (Stone, IAEA, INDC(NDS)-0833, 2021). A site's number counts its element's sites in the structure's order.", "Spin–orbit coupling is left out, which can move the gradients at and beside Sn. In our tests it moved some heavy elements' by next to nothing, and Bi's in Bi₂Se₃ by over half.", "The gradients are those of the magnetic state, whose order, uneven filling of the orbitals or slight distortion can give a site a gradient or an asymmetry that the structure's symmetry forbids. Where it makes a site's atoms differ, the largest is given. An NQR line leaves out the hyperfine field of that order, which would split it.", "The remaining notes are on the crystal's structure and ground state.", "r²SCAN can give a metal moments that are too large, or that the real one lacks, and can choose the wrong order."], "caution": "Some of these results are doubtful; see the notes after them.", "values": {"sites": {"V1": {"Vzz_1e21_V_per_m2": 0.05, "asymmetry": 0.0, "Vzz_axis": "along c", "isotope": "51V", "quadrupole_coupling_size_MHz": 0.066, "highest_NQR_line_MHz": 0.014}, "V2": {"Vzz_1e21_V_per_m2": 0.18, "asymmetry": 0.0, "Vzz_axis": "along c", "isotope": "51V", "quadrupole_coupling_size_MHz": 0.225, "highest_NQR_line_MHz": 0.048}, "Sn": {"Vzz_1e21_V_per_m2": -28.7, "asymmetry": 0.0}, "C": {"Vzz_1e21_V_per_m2": 0.09, "asymmetry": 0.0}, "N": {"Vzz_1e21_V_per_m2": -0.28, "asymmetry": 0.0, "isotope": "14N", "quadrupole_coupling_size_MHz": 0.14, "highest_NQR_line_MHz": 0.105}}}, "structure": {"cell": {"a": 3.12, "c": 12.949}, "sites": [["V", "2d", "1/3", "2/3", 0.0766], ["V", "2d", "1/3", "2/3", 0.4261], ["Sn", "2d", "1/3", "2/3", 0.7503], ["C", "1a", 0, 0, 0], ["N", "1b", 0, 0, 0.5]], "relaxed_in": "r²SCAN", "starting_structure": "a calculated one from the Open Quantum Materials Database"}, "ground_state": {"method": "r²SCAN", "program": "dft", "energy_above_hull_meV_per_atom": 85, "magnetic_order": "antiferromagnetic"}, "notes_on_the_results": {"notes": ["At V1, a coarser mesh of k-points changes the gradient by 15%.", "By Löwdin's projections, V1's d orbitals hold 3.91 electrons, and dxy + dx²−y² − (dxz + dyz)/2 − dz² is −0.07, with z along the axis of Vzz; V2's d orbitals hold 3.90 electrons, and dxy + dx²−y² − (dxz + dyz)/2 − dz² is −0.11, with z along the axis of Vzz. These counts move charge from anions to cations, so they compare only between sites with like neighbours, and to about 0.03 electron. A positive imbalance makes Vzz more positive, but uneven p orbitals, which aren't counted, often outweigh it.", "At Sn, C and N, a coarser mesh of k-points may change the gradient by up to a quarter, or by 0.04 × 10²¹ V/m² where it is small."]}, "run_times": {"this_property": ["r²SCAN single point with electric field gradients, 2 runs (8 atoms, spin-polarised): 98 s (4,500 k-points) and 2.0 min (2,000 k-points) on 16 vCPUs.", "r²SCAN single point (8 atoms, 972 k-points, spin-polarised): 30 s on 16 vCPUs (AMD EPYC).", "Together these used 67 vCPU-minutes."]}}